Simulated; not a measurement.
{"formula": "MgCuP", "space_group": "P-62m", "property": "orbital make-up of the electronic states", "method": {"name": "r²SCAN, with Löwdin's projections of the states", "program": "our DFT code", "known_error": "In our tests on 61 crystals, our DFT code and VASP agreed within 0.05 eV on a centre and 1 point on a share nine times in ten, but another choice of orbitals often changes a share by 10 to 60% of itself, and typically moves a centre by 0.1 eV, or by 0.3 for an early metal's d and 0.7 for a metal's p."}, "notes": ["Our DFT code projects the states on free atoms' orbitals, made orthogonal by Löwdin's method, and our own script averages over energy, so counts and shares are approximate.", "A shell's centre is the mean energy of the middle 80% of its filled states, over all its element's atoms, and its marks are the means around their 10% and 90% points. Its count includes its share of the bonds, so a formally empty shell has one too.", "Energies are from the Fermi level, and states are counted down to −12 eV, or −17 for P 3p. A shell may have gaps between its marks, so its centre is a mean and needn't be a level. Weight in a distant band can pull a mark far out, and the centre too.", "Densities of states are of both spins, and are converged to about 5%, except beside narrow peaks and in dips. Those at the Fermi level are averaged over about 0.1 eV, so beside a steep edge they take in its tail."], "caution": "Some of these results are doubtful; see the notes after them.", "values": {"filled_shells": {"Cu 3d": {"electrons_per_atom": 9.8, "centre_eV": -4.0, "lower_mark_eV": -5.4, "upper_mark_eV": -2.6}, "P 3p": {"electrons_per_atom": 4.8, "centre_eV": -4.56, "lower_mark_eV": -7.2, "upper_mark_eV": -1.6}}, "states_at_the_fermi_level_per_eV_per_atom": 0.006, "mean_states_per_eV_per_atom_in_ranges_from_the_fermi_level": {"−1.5 to 0 eV": 0.14, "−0.3 to 0 eV": 0.007, "0 to 0.3 eV": 0.02, "0 to 1.5 eV": 0.21}, "shares_at_the_fermi_level_percent": {"P 3p": 24, "Cu 3d": 16, "the rest": 60}, "states_at_the_fermi_level_per_eV_per_atom_of_its_element": {"Cu 3d": 0.003, "P 3p": 0.004}}, "structure": {"cell": {"a": 6.315, "c": 3.8}, "sites": [["Mg", "3f", 0.4115, 0, 0], ["Cu", "3g", 0.7492, 0, 0.5], ["P", "1a", 0, 0, 0], ["P", "2d", "1/3", "2/3", 0.5]], "relaxed_in": "r²SCAN", "starting_structure": "a calculated one from the Open Quantum Materials Database"}, "ground_state": {"method": "r²SCAN", "program": "our DFT code", "energy_above_hull_meV_per_atom": 9, "magnetic_order": "none"}, "notes_on_the_results": {"notes": ["Within 1.5 eV of the Fermi level the density of states, per eV and atom and averaged over about 0.1 eV, is highest (0.44) at the upper end of that range. Within 1.5 eV of the Fermi level it is lowest (0.003) at −0.05 eV.", "The rest of the states lies in shells that aren't named, such as most elements' outer s, or in no orbital, as between the atoms. At the Fermi level it is so large that the named shells are a poor description. Most metals' empty p shells aren't projected on, so their neighbours' counts and shares take in part of that weight.", "The remaining notes are on the crystal's structure and ground state.", "The crystal lies 9 meV per atom above another structure of this formula, one from the Materials Project in space group Pnma.", "The ground state's bands, in r²SCAN, touch or overlap only slightly, and that functional can close a real gap."]}, "run_times": {"this_property": ["Our DFT code, r²SCAN single point with density of states (9 atoms, 288 k-points, 2,448-point k-mesh for the density of states): 57 s on 4 vCPUs (AMD EPYC)."]}}